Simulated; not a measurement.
{"formula": "Na2PaBr6", "space_group": "P4_2/mnm", "property": "pair of antisites", "of": {"defect": "Na and Pa on each other's sites", "charge": 0}, "method": {"name": "r²SCAN+rVV10 supercell, relaxed in a fixed cell", "program": "dft", "known_error": "It wasn't checked against measurement; in our tests larger cells changed it by up to 0.52 eV, and may change it by more where the two atoms aren't neighbours or leave their sites."}, "notes": ["Two nearby atoms of unlike elements, from among Na and Pa, were exchanged in a ferromagnetic supercell of 72 atoms that repeats every 13.6 Å, and all atoms were relaxed in the fixed cell.", "Only the neutral defect was calculated, though in a crystal with a gap a charged one may cost less.", "The values leave out spin–orbit coupling.", "The remaining notes are on the crystal's structure and ground state.", "Few compounds of Pa have been made, so a missing competing phase is likelier than usual.", "A partly filled 5f shell has several states in r²SCAN, and a calculation can end in one that is up to 0.1 eV per atom above the lowest, with another gap and another ranking of the magnetic orders.", "r²SCAN puts the filled 5f levels of protactinium too high and the empty ones too low, so the real gap may be much wider than r²SCAN's, as it was by 1.5 to 2 eV in our tests of three dioxides.", "With spin–orbit coupling a gap in r²SCAN+rVV10 is usually too narrow, so it needn't be nearer the real one than the gap without.", "r²SCAN+rVV10 can choose the wrong magnetic order, or give one to a crystal that really has none."], "caution": "Some of these results are doubtful; see the notes after them.", "structure": {"cell": {"a": 6.814, "c": 12.814}, "sites": [["Na", "4e", 0, 0, 0.334], ["Pa", "2a", 0, 0, 0], ["Br", "4f", 0.2911, 0.2911, 0], ["Br", "8j", 0.3015, 0.3015, 0.3398]], "relaxed_in": "r²SCAN+rVV10", "starting_structure": "a calculated one from the Open Quantum Materials Database"}, "values": {"energy_to_exchange_two_nearby_atoms_eV": 2.95}, "ground_state": {"method": "r²SCAN+rVV10", "program": "dft", "energy_above_hull_meV_per_atom": 12, "magnetic_order": "ferromagnetic", "kind_of_order_is_decided_in_this_method": false}, "notes_on_the_results": {"notes": ["Those differ slightly, which adds to the error of any difference between the runs, and can by itself fail a check.", "The pair is Na–Pa (4.28 Å), whose exchange takes 2.95 eV.", "The mean distance to the atoms that were nearest to each site goes from 2.92 to 2.82 Å with Pa on Na's site (6 Br, which end at 2.68 to 2.90 Å) and from 2.81 to 3.00 Å with Na on Pa's site (6 Br, which end at 2.81 to 3.35 Å). Those atoms are each site's nearest before the swap, and needn't be so afterwards.", "The exchanged atoms' moments: Pa −1.0 μB, against +1.0 on its own site. Each is counted in a sphere whose size follows the atom's shortest bond, so part of a change can come from that. It changes the crystal's net moment by −2.00 μB. The crystal's gap in r²SCAN+rVV10 is 1.26 eV, and the swap leaves 4.0 empty states in it, about 0.7 eV above the valence band. Further empty levels lie down to about 0.3 eV under the conduction band, and its filled levels lie up to about 0.2 eV above the valence band.", "A learned potential (PET-OMat) gave DFT its first guess. It finds the crystal itself ready to distort, which may be its own error, so it didn't look for other minima, and one may be lower.", "The remaining notes are on the crystal's structure and ground state.", "The crystal lies 12 meV per atom above another structure of this formula, one built by analogy with a form of Li₂UBr₆, in space group P-31c.", "The ground state's moments on protactinium are the spins alone, without the orbital moments that spin–orbit coupling brings. The real moments on protactinium, and their order, may be quite different, or they may vanish.", "The magnetic order is undecided, since the lowest states are too close to rank with confidence."]}, "run_times": {"this_property": ["The learned potential PET-OMat, relaxations of a supercell with an antisite pair (72 atoms, 1 defect position): 63 s on 16 vCPUs (AMD EPYC).", "r²SCAN+rVV10 relaxation in a fixed cell (72 atoms, 4 k-points, spin-polarised, 5 steps): 19 min on 16 vCPUs (Intel Xeon).", "r²SCAN+rVV10 single point, 2 runs (72 atoms, spin-polarised): 68 s (4 k-points) and 98 s (2×2×2 k-mesh) on 16 vCPUs (Intel Xeon).", "r²SCAN+rVV10 single point, 2 runs (18 atoms, spin-polarised): 32 s (16 k-points) and 39 s (32 k-points) on 4 vCPUs (Intel Xeon).", "r²SCAN+rVV10 single point (72 atoms, 4 k-points, spin-polarised): 8.6 min on 16 vCPUs (Intel Xeon).", "r²SCAN+rVV10 relaxation in a fixed cell, 2 runs (72 atoms, 4 k-points, spin-polarised, 6 steps): 2.1 to 2.5 min each on 16 vCPUs (Intel Xeon).", "Together these used 9.7 vCPU-hours.", "Its runs, timed or not, include those on the perfect crystal."]}}